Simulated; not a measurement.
{"formula": "K3RuH7", "space_group": "Fmm2", "property": "Bader charges", "method": {"name": "r²SCAN, with Bader's analysis of the density", "program": "our DFT code", "known_error": "In our tests on over 100 crystals, our DFT code's and VASP's mean charges of an element differed by 0.01 e in the median, and by about 0.3 e at most, in perchlorates, where our DFT code's match a calculation with all the electrons."}, "notes": ["Sites are numbered by element in the order of the structure's list, and are given only where an element's atoms differ by 0.05 e or more.", "A Bader charge is not an oxidation state: in a salt it's usually smaller, and in an alloy it also counts how the atoms share the space.", "Our own script averages the atoms' charges, and gives any maximum of the density on a bond between two like atoms of a non-metal or metalloid to those atoms.", "The remaining notes are on the crystal's structure and ground state.", "The gap in r²SCAN is typically 20 to 30% too narrow, by our tests."], "values": {"mean_charges_e": {"K": 0.81, "Ru": 0.42, "H": -0.4}, "charges_of_unlike_sites_e": {"H1": -0.41, "H2": -0.49, "H3": -0.34, "H4": -0.38}, "mean_basin_volumes_Å3": {"K": 21.3, "Ru": 17.5, "H": 9.8}}, "structure": {"cell": {"a": 8.333, "b": 8.812, "c": 8.164}, "sites": [["K", "4a", 0, 0, 0], ["K", "8b", 0.25, 0.25, 0.2373], ["Ru", "4a", 0, 0, 0.4822], ["H", "4a", 0, 0, 0.6872], ["H", "8c", 0, 0.1955, 0.4827], ["H", "8d", 0.1111, 0, 0.3171], ["H", "8d", 0.1918, 0, 0.5375]], "relaxed_in": "r²SCAN", "starting_structure": "a calculated one from the Alexandria database"}, "ground_state": {"method": "r²SCAN", "program": "our DFT code", "energy_above_hull_meV_per_atom": 7, "magnetic_order": "none"}, "notes_on_the_results": {"notes": ["The remaining notes are on the crystal's structure and ground state.", "The crystal lies 7 meV per atom above another structure of this formula, one built by analogy with a form of Na₃RuH₇, in space group P4_2/mnm."]}, "run_times": {"this_property": ["Our DFT code, r²SCAN single point with Bader charges (11 atoms, 245 k-points): 20 s on 4 vCPUs (Intel Xeon)."]}}